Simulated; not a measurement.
{"formula": "Ge3N4", "space_group": "P6_3/m", "property": "relaxed structure and ground state", "method": {"name": "PBEsol", "program": "VASP 6.6.1", "in_general": "The crystal is relaxed with density functional theory in VASP, a plane-wave PAW code, using PBEsol, a GGA functional, with spin. DFT starts from a learned potential's guess (PET-MAD or PET-OMat) where that lies near the starting structure, and from the starting structure too where the guess goes far. A few collinear magnetic orders are tried wherever a moment survives, and the relaxation keeps the starting symmetry unless such an order lowers it. All this is at 0 K, for perfectly ordered crystals, without zero-point energy, spin–orbit coupling, a Hubbard U or long-range dispersion forces. VASP gives the energies, forces and stresses, and our own optimiser moves the atoms and the cell, with the stress corrected for the finite cutoff."}, "values": {"volume_Å3_per_atom": 12.38, "density_g_per_cm3": 5.25, "formation_energy_eV_per_atom": -0.173, "band_gap_eV": 2.11, "least_direct_gap_eV": 2.11, "magnetic_order": "none"}, "structure": {"cell": {"a": 8.055, "c": 3.084}, "sites": [["Ge", "6h", 0.1696, 0.4066, 0.25], ["N", "2c", "1/3", "2/3", 0.25], ["N", "6h", 0.3304, 0.3044, 0.25]], "relaxed_in": "PBEsol", "starting_structure": "a calculated one from the Materials Project", "before_relaxation": {"space_group": "P6_3/m", "cell": {"a": 8.051, "c": 3.084}, "sites": [["Ge", "6h", 0.1709, 0.4063, 0.25], ["N", "2c", "1/3", "2/3", 0.25], ["N", "6h", 0.3304, 0.3031, 0.25]]}}, "notes_on_the_results": {"notes": ["Relaxed Ge₃N₄: space group P6_3/m, 14 atoms in the primitive cell, 12.38 Å³ per atom, 5.25 g/cm³", "Neighbours: Ge has 4 N (1 at 1.83, 2 at 1.84 and 1 at 1.85 Å) [GeN₄ tetrahedron, angles 104 to 114°]. N1 has 3 Ge at 1.83 Å. N2 has 3 Ge (2 at 1.84 and 1 at 1.85 Å). The shortest Ge–Ge distance is 3.08 Å.", "Formation energy: −0.173 eV per atom, from Ge (space group Fd-3m) and N₂ molecules.", "Magnetism: no moments survive from a start with parallel spins.", "Band gap (PBEsol): 2.11 eV, direct, at Γ."]}, "run_times": {"this_calculation": ["VASP, PBEsol single point, 2 runs (14 atoms): 48 s (54 k-points, spin-polarised, light settings) and 77 s (160 k-points) on 16 vCPUs.", "The learned potential PET-OMat, finite-difference Hessian to precondition DFT's relaxation (14 atoms): 10 s on 4 vCPUs (AMD EPYC).", "VASP, PBEsol relaxation (14 atoms, 54 k-points, 4 steps): 1.9 min on 16 vCPUs (Intel Xeon).", "VASP, PBEsol single point with band energies (14 atoms, 72 k-points, bands at 70 k-points): 1.9 min on 16 vCPUs (Intel Xeon).", "Together these used 95 vCPU-minutes."]}}